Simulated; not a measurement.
{"formula": "Y2Rh6BC", "space_group": "Fm-3m", "property": "shifts of the vibrations at Γ with pressure", "method": {"name": "harmonic modes at Γ, from force constants by perturbation theory in r²SCAN, in cells with 2% less and more volume, with the shape and atoms relaxed", "program": "The DFT code, with our own scripts for the modes and their slopes", "known_error": "In our only test on a metal, Sb, the slope was nearly twice the measured one, while in 14 insulators without moments, half of 62 measured slopes, all under 10 cm⁻¹ per GPa, were met within 0.4."}, "notes": ["A Grüneisen parameter is −d ln ν/d ln V, and a slope is that times the frequency over the bulk modulus, both at zero pressure and 0 K.", "In our tests, two codes' Grüneisen parameters differed by up to 0.15 for lines above 170 cm⁻¹, and mostly by up to 0.4 for those from 90 to 150, and none under 90 was compared. For a line near 90 cm⁻¹ that pressure softens fast, they were −5.9 and −4.4.", "In our tests on 20 non-magnetic metals in r²SCAN, 1.5 times the k-points along each axis changed the highest line's Grüneisen parameter by 3% or less in 18, and by 10 and 14% in the other two.", "The k-points can move a metal's low modes far: in our tests a denser mesh raised one by half in one metal, and made a large imaginary one real in another."], "caution": "Some of these results are doubtful; see the notes after them.", "structure": {"cell": {"a": 8.326}, "sites": [["Y", "8c", 0.25, 0.25, 0.25], ["Rh", "24e", 0.2529, 0, 0], ["B", "4a", 0, 0, 0], ["C", "4b", 0.5, 0.5, 0.5]], "relaxed_in": "r²SCAN", "starting_structure": "a guess, made by putting other elements into another crystal's structure, and relaxing or resizing it with learned potentials"}, "values": {"highest_mode_slope_cm-1_per_GPa": 5.1, "highest_mode_gruneisen_parameter": 1.67, "least_gruneisen_parameter_of_modes_from_50_cm-1": 0.9, "modes": [{"frequency_cm-1": 102, "symmetry": "T2g", "allowed_in": "Raman", "gruneisen_parameter": 1.5, "slope_cm-1_per_GPa": 0.7, "kinetic_energy_and_motion": "Rh 56%, Y 44%"}, {"frequency_cm-1": 114, "symmetry": "T1u", "allowed_in": "infrared", "gruneisen_parameter": 1.1, "slope_cm-1_per_GPa": 0.6, "kinetic_energy_and_motion": "Rh 76%"}, {"frequency_cm-1": 126, "symmetry": "T1g", "allowed_in": "neither Raman nor infrared", "gruneisen_parameter": 0.9, "slope_cm-1_per_GPa": 0.6, "kinetic_energy_and_motion": "Rh 100%"}, {"frequency_cm-1": 152, "symmetry": "T2u", "allowed_in": "neither Raman nor infrared", "gruneisen_parameter": 1.6, "slope_cm-1_per_GPa": 1.2, "kinetic_energy_and_motion": "Rh 100%"}, {"frequency_cm-1": 162, "symmetry": "Eg", "allowed_in": "Raman", "gruneisen_parameter": 3.5, "slope_cm-1_per_GPa": 2.8, "kinetic_energy_and_motion": "Rh 100%"}, {"frequency_cm-1": 178, "symmetry": "T1u", "allowed_in": "infrared", "gruneisen_parameter": 2.19, "slope_cm-1_per_GPa": 1.9, "kinetic_energy_and_motion": "Y 67%, Rh 32%"}, {"frequency_cm-1": 184, "symmetry": "T2g", "allowed_in": "Raman", "gruneisen_parameter": 2.5, "slope_cm-1_per_GPa": 2.3, "kinetic_energy_and_motion": "Y 56%, Rh 44%"}, {"frequency_cm-1": 275, "symmetry": "A1g", "allowed_in": "Raman", "gruneisen_parameter": 2.1, "slope_cm-1_per_GPa": 2.9, "kinetic_energy_and_motion": "Rh 100%"}, {"frequency_cm-1": 421, "symmetry": "T1u", "allowed_in": "infrared", "gruneisen_parameter": 3.19, "slope_cm-1_per_GPa": 6.6, "kinetic_energy_and_motion": "C 53%, B 31%, Rh 16%; stretches Rh–C and Rh–B"}, {"frequency_cm-1": 626, "symmetry": "T1u", "allowed_in": "infrared", "gruneisen_parameter": 1.67, "slope_cm-1_per_GPa": 5.1, "kinetic_energy_and_motion": "B 61%, C 39%; stretches Rh–B"}], "bulk_modulus_GPa": 203}, "ground_state": {"method": "r²SCAN", "program": "dft", "energy_above_hull_meV_per_atom": 0, "magnetic_order": "none"}, "notes_on_the_results": {"notes": ["If it's really a metal, free electrons largely hide the infrared lines.", "A separate calculation of its harmonic spectrum, by frozen waves, found no imaginary mode at its own wavevectors."]}, "run_times": {"this_property": ["r²SCAN relaxation in a fixed cell, 3 runs (10 atoms, 9×9×9 k-mesh): from 4 s (1 step) to 10 s (3 steps) on 16 vCPUs, summing to 19 s.", "r²SCAN DFPT Γ-point phonons with their ground state, 3 runs (10 atoms, 9×9×9 k-mesh): 4.5 to 9.8 min each on 16 vCPUs, summing to 19 min.", "Together these used 5.1 vCPU-hours."]}}